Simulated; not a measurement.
{"formula": "LaCu4P3", "space_group": "P4/nmm", "property": "optical response and colour of a metal", "method": {"name": "r²SCAN", "program": "dft", "known_error": "In our tests on 21 metals, its reflectance near 633 nm missed the measured one by 4 percentage points in the median, but by 19 to 28 in copper, TiN and AuAl₂, and in an earlier test by 38 in VN."}, "notes": ["The spectrum is that of independent particles, without local fields or spin–orbit coupling. The free electrons' damping isn't calculated, but taken as 0.1 eV. The transitions between bands are smeared by 0.1 eV, and their lifetimes, which would smooth peaks and dips, are left out.", "A reflectance is a flat surface's at normal incidence, and the colour is that of its mirror reflection in daylight. They and ε are means over polarisations. The film is free-standing and has that mean ε, and the sunlight is AM1.5G. The sphere is far smaller than the wavelength, and a value for a range is a mean over photon energy.", "r²SCAN puts the filled d bands of Cu too high, so any transitions from them begin too low, in a true metal by some tenths of an eV. r²SCAN misplaces the f levels of La, so the transitions from or to them are unreliable.", "The lowest plasmon is taken as the first energy at which ε₁ rises through zero with an ε₂ under 2, or under 5 if that zero is sharp. The strongest peak of energy loss can lie far higher. Over 8 eV ε₁ often grazes zero, so the plasmon can be many eV wide, and another zero could have counted. Its energy hasn't been tested against measurement."], "structure": {"origin_choice": 2, "cell": {"a": 5.799, "c": 7.311}, "sites": [["La", "2c", 0.25, 0.25, 0.025], ["Cu", "8j", 0.0228, 0.0228, 0.6725], ["P", "2c", 0.25, 0.25, 0.4703], ["P", "4f", 0.75, 0.25, 0.1562]], "relaxed_in": "r²SCAN", "starting_structure": "a measured one from the Crystallography Open Database"}, "values": {"unscreened_plasma_energy_of_free_electrons_eV": 3.05, "least_unscreened_plasma_energy_over_polarisations_eV": 2.64, "polarisation_of_plasmon_and_onset": "across c", "lowest_plasmon_eV": 16.36, "interband_onset_eV": null, "reflectance_percent": {"450 nm": 53, "550 nm": 51, "633 nm": 48, "650 nm": 48}, "permittivity_at_633_nm": {"ε1": 15, "ε2": 18}, "interband_ε2": {"0.5 eV": 6.2, "0.75 eV": 7.2, "1 eV": 2.5, "1.25 eV": 6.1, "1.5 eV": 20, "2 eV": 19, "3 eV": 18, "5 eV": 7.8}, "colour_CIELAB": {"L*": 76, "a*": 0, "b*": -3, "C*": 3}, "sunlight_absorbed_by_an_opaque_piece_percent": 53, "daylight_through_a_10_nm_film_percent": 20, "width_of_hyperbolic_range_eV": 0.0, "absorption_of_a_small_sphere_in_water_um2_per_um3": {"400 to 700 nm": 9.9, "700 to 1350 nm": 2.8}, "mean_interband_ε2_from_800_to_2500_nm": 7.4}, "ground_state": {"method": "r²SCAN", "program": "dft", "energy_above_hull_meV_per_atom": 11, "magnetic_order": "none"}, "notes_on_the_results": {"notes": ["The free electrons' plasma energy is 3.05 eV (3.2 across c and 2.6 along c). The plasmon is given for light polarised across c, where the crystal conducts best. That polarisation's ε₁ first rises through zero at 0.88 eV, but with an ε₂ of 6.4 that is too damped to count as a plasmon. The lowest zero that is sharp, or has little loss, is the plasmon at 16.36 eV.", "Up to 8 eV, the mean ε₂ of the transitions between bands has local peaks of 22 at 2.7 eV and 9.5 at 6.5 eV. For light polarised across c, the ε₂ of the transitions between bands is already over 1 at 0.3 eV, the lowest energy that is looked at, so no onset is given. A clear window, in which it stays under 1 just above the plasmon, is looked for only where the plasmon lies under 5 eV.", "At 633 nm, depending on the polarisation, it reflects 47% across c and 52% along c, a contrast of 5 points.", "Between 0.5 and 5 eV, a small sphere of it in water absorbs with its most prominent peak at 0.87 eV, where its cross-section for each volume is 7.8 μm² per μm³ and ε is −0.30 + 6.7i for the polarisation that absorbs most. By 5 eV that cross-section has risen further, to 52. The sphere's plasmon needs ε₁ near −3.5 and a small ε₂.", "From 0.65 eV to 0.87 eV, ε₁ is negative for one polarisation and positive for another, and that is the widest of several such stretches. But to count as hyperbolic it has to be larger in size than ε₂ in both, and no such range is 0.05 eV wide. Within that stretch it comes nearest at 0.67 eV, where ε is −4.4 + 12i across c and 2.5 + 4.8i along c."]}, "run_times": {"this_property": ["r²SCAN single point with independent-particle optics (16 atoms, 256 k-points, 99 empty bands): 48 min on 4 vCPUs (AMD EPYC)."]}}